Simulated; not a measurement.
{"formula": "La2GeAt2", "space_group": "R-3m", "property": "electric field gradients and quadrupole couplings", "method": {"name": "r²SCAN+rVV10", "program": "dft", "known_error": "In our tests on 74 crystals, 83 quadrupole couplings of various elements lay typically 10% from the measured ones, and within 25% four times in five, though small ones can be far off."}, "notes": ["The gradients are for atoms at rest. Vzz is the tensor's principal value of largest size. A coupling is the size of eQVzz/h, for the isotope's tabulated quadrupole moment Q (Stone, IAEA, INDC(NDS)-0833, 2021).", "Spin–orbit coupling is left out, which can move the gradients at and beside At. In our tests it moved some heavy elements' by next to nothing, and Bi's in Bi₂Se₃ by over half.", "We haven't compared a gradient at At with measurement, so the known error doesn't cover it.", "The remaining notes are on the crystal's structure and ground state.", "Nearly all the compounds of At from which the hull is built are copies of like elements' compounds, so a missing competing phase is likelier than usual.", "Spin–orbit coupling, left out unless a result names it, is strong in At. In our r²SCAN tests it raised four astatides' formation energies by 0.2 eV per At atom, lowered KAtF₄'s by as much, and narrowed the astatides' gaps by up to 0.9 eV.", "The ground state's two gaps alone don't show whether spin–orbit coupling has inverted the bands.", "With spin–orbit coupling a gap in r²SCAN+rVV10 is usually too narrow, unless the bands are inverted, so it needn't be nearer the real one than the gap without."], "caution": "The crystal's structure or ground state is in some doubt; see the notes after the results.", "values": {"sites": {"La": {"Vzz_1e21_V_per_m2": -0.25, "asymmetry": 0.0, "Vzz_axis": "along c", "isotope": "139La", "quadrupole_coupling_size_MHz": 1.23, "highest_NQR_line_MHz": 0.263}, "Ge": {"Vzz_1e21_V_per_m2": 0.46, "asymmetry": 0.0, "isotope": "73Ge", "quadrupole_coupling_size_MHz": 2.16, "highest_NQR_line_MHz": 0.36}, "At": {"Vzz_1e21_V_per_m2": 6.14, "asymmetry": 0.0}}}, "structure": {"cell": {"a": 4.492, "c": 33.33}, "sites": [["La", "6c", 0, 0, 0.3834], ["Ge", "3a", 0, 0, 0], ["At", "6c", 0, 0, 0.2177]], "relaxed_in": "r²SCAN+rVV10", "starting_structure": "a guess, made by putting other elements into another crystal's structure, with its cell estimated from like compounds, by learned potentials and a fit to DFT's volumes"}, "ground_state": {"method": "r²SCAN+rVV10", "program": "dft", "energy_above_hull_meV_per_atom": 0, "magnetic_order": "none"}, "notes_on_the_results": {"notes": ["The remaining notes are on the crystal's structure and ground state.", "At its size, the gap in r²SCAN+rVV10 is typically 20 to 40% too narrow, by our tests, and can be under half the real one."]}, "run_times": {"this_property": ["r²SCAN+rVV10 single point with electric field gradients (5 atoms, 242 k-points): 23 s on 4 vCPUs (Intel Xeon)."]}}